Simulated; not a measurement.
{"material": "amorphous Ti₅₀Nb₃₀Ge₂₀ oxide", "family": "optical oxide films and glasses", "design": {"base": "Ti", "second": "Nb", "second_percent": 30, "third": "Ge", "third_percent": 20, "fourth": null, "fourth_percent": 0}, "nominal_atomic_percent": {"Ge": 6.35, "Nb": 9.52, "O": 68.25, "Ti": 15.87}, "method": "One cell of this glass, which learned potentials quenched from the melt and DFT then relaxed. One cell's values scatter about the glass's. Springs kept the hot anions from pairing. So fast a quench leaves more disorder than a real glass has, and the composition may really crystallise or unmix. VASP then calculated the cells in r²SCAN+rVV10 at one k-point, without spin. A cell counts as relaxed if no force is over 0.15 eV/Å. A learned potential proposes how the ions follow a strain or a field, and directions in which it slides are pinned. That can leave one cell's modulus a fifth too high. The moduli are Voigt's averages, an upper bound. Neighbours are counted within 1.32 times the cation's usual distance to its three nearest anions, and their means are over the cations. The mean bond length averages each kind of bond's median. The formation energy is from the elements' crystals and molecules, whose runs had their own cutoff and k-meshes, with no correction. The electrons' responses are plain r²SCAN's. The spectrum is of independent electrons on a finer mesh, with the empty bands raised by HSE06's shift. Tauc's line is fitted where α is 30,000 to 200,000 per cm, and no gap is given where it ends well below the cells' lowest transitions. The index is at 633 nm, from ε∞ in a finite field, with that spectrum's dispersion.", "check_against_measurements": {"summary": "Against measurements on dense films and bulk glasses of oxides and oxynitrides, this method's mean error, and its root-mean-square error in a change, were: density 1% low and 5% (45 cases); Young's modulus 18% low and 21% (29 cases); index 1% high and 3% (34 cases); dielectric constant κ 3% low and 37% (76 cases); Tauc gap 13% low and 23% (31 cases, and 1 with no value). Over amorphous materials of all sorts, they were 1% high and 2% for 50 bond lengths, and 1% high and 13% for 53 coordination numbers. No formation energy or thermal conductivity was compared.", "properties": {"density": {"bar": "met", "least_change_taken_as_resolved": "12%"}, "Young's modulus": {"bar": "missed, with an error in a change of 21% (23% among films), against a bar of 11% and 64% for predicting no change", "least_change_taken_as_resolved": "26%"}, "refractive index": {"bar": "missed, with an error in a change of 4.1% among films, against a bar of 3.5% and 19% for predicting no change", "least_change_taken_as_resolved": "7%"}, "dielectric constant κ": {"bar": "missed, with an error in a change of 37% (45% among films), against a bar of 15% and 90% for predicting no change", "least_change_taken_as_resolved": "57%"}, "Tauc gap": {"bar": "missed, with an error in a change of 23%, against a bar of 9% and 39% for predicting no change", "least_change_taken_as_resolved": "26%"}, "mean bond length": {"bar": "missed, with an error in a change of 2.7% among films, against a bar of 2% and 22% for predicting no change", "least_change_taken_as_resolved": "4%"}, "mean coordination number": {"bar": "missed, with an error in a change of 13% (15% among films), against a bar of 10% and 69% for predicting no change", "least_change_taken_as_resolved": "17%"}}}, "atoms_in_the_cell": {"Ge": 7, "Nb": 10, "O": 71, "Ti": 16}, "density_g_per_cm3": 4.053, "youngs_modulus_gpa": 74.813, "mean_coordination": 5.091, "mean_bond_length_angstrom": 1.895, "formation_energy_ev_per_atom": -2.802, "static_dielectric_constant": 19.204, "refractive_index": 2.144, "tauc_gap_ev": 4.319, "bulk_modulus_gpa": 64.78, "shear_modulus_gpa": 28.609, "electronic_dielectric_constant": 4.367, "hse06_gap_between_levels_at_gamma_ev": 4.187, "failures": [], "structure_from_the_learned_potential": {"cubic_cell_side_angstrom": 11.117, "positions_angstrom": {"Ge": [[2.061, 4.935, 3.255], [10.173, 4.323, 4.661], [9.217, 0.069, 5.613], [9.004, 7.776, 1.834], [2.219, 6.472, 6.912], [3.737, 0.81, 2.222], [7.487, 9.972, 0.109]], "Nb": [[11.099, 9.943, 3.076], [0.788, 7.93, 0.055], [10.682, 2.647, 7.498], [4.393, 10.606, 5.364], [10.624, 0.141, 10.227], [3.901, 6.681, 0.061], [4.887, 4.907, 5.16], [2.42, 0.667, 8.188], [7.521, 5.233, 0.301], [5.364, 5.995, 8.629]], "O": [[4.877, 4.735, 7.164], [4.232, 8.421, 3.544], [8.799, 6.212, 10.152], [6.075, 1.762, 10.662], [1.537, 10.449, 7.07], [1.621, 3.537, 10.37], [8.752, 5.291, 4.948], [4.447, 6.059, 1.739], [7.058, 8.29, 3.095], [1.428, 0.172, 9.666], [2.289, 1.48, 1.613], [3.475, 0.113, 3.813], [10.601, 8.629, 7.582], [9.513, 7.447, 3.564], [6.963, 4.946, 8.436], [7.806, 7.944, 5.743], [2.723, 7.694, 8.035], [8.047, 8.437, 8.644], [6.208, 3.571, 5.426], [1.402, 2.138, 7.647], [1.82, 5.05, 7.764], [5.929, 5.908, 10.594], [10.159, 1.386, 6.17], [3.435, 4.21, 4.211], [5.606, 9.908, 7.087], [6.255, 1.885, 7.9], [6.105, 10.235, 10.148], [9.296, 9.582, 2.371], [0.846, 9.4, 1.554], [8.317, 3.826, 10.513], [5.163, 8.248, 0.902], [8.006, 8.347, 0.431], [4.76, 7.794, 9.576], [1.424, 9.23, 4.233], [0.446, 5.009, 3.872], [3.472, 6.362, 5.644], [9.446, 6.15, 7.749], [10.857, 3.385, 1.703], [3.859, 10.183, 9.027], [8.794, 10.881, 10.594], [4.05, 10.765, 0.921], [10.566, 7.23, 1.124], [6.853, 10.736, 1.603], [0.319, 6.731, 9.616], [8.183, 10.554, 6.827], [5.161, 1.792, 2.373], [10.918, 3.958, 6.188], [2.267, 6.674, 3.162], [5.638, 7.382, 7.381], [2.01, 6.165, 0.135], [6.063, 10.544, 4.443], [10.947, 1.222, 0.531], [8.082, 6.172, 1.882], [8.481, 0.329, 4.057], [6.534, 4.0, 1.374], [10.365, 9.906, 5.139], [3.824, 0.729, 6.568], [8.595, 3.319, 7.511], [9.55, 2.894, 3.917], [5.926, 6.129, 4.16], [3.832, 1.603, 9.147], [10.899, 9.179, 10.203], [2.79, 8.425, 11.101], [11.093, 0.622, 3.086], [10.187, 1.243, 8.836], [8.283, 1.866, 1.642], [1.168, 7.358, 5.822], [10.709, 4.056, 8.935], [3.679, 5.461, 9.586], [2.27, 4.092, 1.798], [3.543, 9.02, 5.964]], "Ti": [[7.387, 10.2, 3.241], [5.383, 7.481, 2.617], [6.549, 2.201, 1.256], [4.257, 8.733, 7.881], [8.022, 6.837, 4.346], [6.766, 3.437, 7.219], [1.29, 2.828, 0.912], [4.348, 9.533, 10.847], [9.906, 2.019, 2.378], [9.673, 7.507, 8.818], [7.28, 8.989, 7.124], [0.543, 9.148, 6.31], [2.648, 7.873, 4.422], [1.503, 5.137, 9.592], [8.995, 4.726, 8.919], [5.463, 0.899, 9.238]]}}, "structure_relaxed_by_dft": {"cubic_cell_side_angstrom": 11.101, "positions_angstrom": {"Ge": [[2.171, 4.913, 3.177], [10.245, 4.31, 4.652], [9.185, 0.101, 5.623], [8.947, 7.849, 1.817], [2.203, 6.361, 6.84], [3.721, 0.794, 2.202], [7.419, 9.993, 0.078]], "Nb": [[11.052, 9.912, 3.074], [0.754, 7.897, 0.057], [10.712, 2.647, 7.52], [4.373, 10.554, 5.343], [10.585, 0.13, 10.245], [3.878, 6.653, 0.083], [4.948, 4.936, 5.124], [2.426, 0.59, 8.201], [7.502, 5.268, 0.344], [5.319, 5.956, 8.629]], "O": [[4.84, 4.768, 7.128], [4.237, 8.406, 3.559], [8.755, 6.229, 10.182], [6.134, 1.878, 10.675], [1.503, 10.378, 7.083], [1.651, 3.5, 10.316], [8.845, 5.333, 4.873], [4.451, 6.074, 1.766], [7.072, 8.365, 3.079], [1.406, 0.181, 9.688], [2.241, 1.466, 1.663], [3.468, 0.061, 3.78], [10.535, 8.596, 7.548], [9.557, 7.566, 3.546], [6.937, 4.902, 8.477], [7.826, 7.928, 5.729], [2.798, 7.491, 8.013], [8.007, 8.445, 8.644], [6.303, 3.651, 5.426], [1.427, 2.088, 7.661], [1.787, 4.963, 7.733], [5.884, 5.858, 10.611], [10.161, 1.39, 6.202], [3.571, 4.202, 4.098], [5.569, 9.85, 7.064], [6.275, 1.902, 7.858], [6.042, 10.273, 10.08], [9.238, 9.661, 2.312], [0.794, 9.379, 1.529], [8.306, 3.839, 10.568], [5.132, 8.268, 0.902], [7.945, 8.367, 0.393], [4.753, 7.75, 9.59], [1.387, 9.188, 4.221], [0.616, 4.888, 3.934], [3.443, 6.319, 5.548], [9.376, 6.117, 7.761], [10.876, 3.413, 1.676], [3.698, 10.011, 8.984], [8.727, 10.909, 10.547], [3.993, 10.772, 0.857], [10.478, 7.22, 1.094], [6.788, 10.777, 1.567], [0.287, 6.733, 9.574], [8.137, 10.559, 6.827], [5.135, 1.794, 2.366], [10.898, 3.983, 6.229], [2.253, 6.673, 3.092], [5.662, 7.34, 7.38], [1.957, 6.144, 0.121], [6.053, 10.539, 4.444], [10.905, 1.206, 0.578], [8.003, 6.255, 1.944], [8.443, 0.4, 4.072], [6.586, 4.032, 1.491], [10.308, 9.905, 5.132], [3.796, 0.685, 6.55], [8.622, 3.324, 7.555], [9.605, 2.886, 3.915], [5.978, 6.183, 4.16], [3.875, 1.476, 9.18], [10.848, 9.161, 10.179], [2.758, 8.381, 0.018], [11.078, 0.602, 3.124], [10.194, 1.267, 8.867], [8.298, 1.845, 1.677], [1.157, 7.329, 5.809], [10.7, 4.06, 8.984], [3.663, 5.412, 9.607], [2.351, 4.092, 1.698], [3.499, 8.967, 5.955]], "Ti": [[7.37, 10.27, 3.212], [5.408, 7.516, 2.6], [6.571, 2.241, 1.316], [4.236, 8.654, 7.817], [8.078, 6.865, 4.306], [6.823, 3.46, 7.219], [1.305, 2.82, 0.881], [4.267, 9.514, 10.778], [9.943, 2.015, 2.361], [9.628, 7.496, 8.8], [7.259, 8.968, 7.107], [0.502, 9.114, 6.276], [2.63, 7.843, 4.388], [1.471, 5.107, 9.56], [8.979, 4.706, 8.975], [5.568, 0.974, 9.274]]}}, "run_times": ["melt and quench on the learned potential PET-MAD-S 1.6 (with VASP's single points, to correct its pressure), 6 runs (97 to 104 atoms): 7,433 to 8,000 s each on 4 vCPUs (AMD EPYC).", "r²SCAN+rVV10 relaxation in VASP, 6 runs (97 to 104 atoms): 810 to 5,055 s each on 16 vCPUs (AMD EPYC).", "r²SCAN response to a field in VASP, 4 runs (97 to 104 atoms): 2,277 to 3,550 s each on 16 vCPUs (AMD EPYC).", "r²SCAN+rVV10 force constants in VASP, 4 runs (97 to 104 atoms): 1,702 to 2,609 s each on 16 vCPUs (AMD EPYC).", "r²SCAN+rVV10 elastic constants in VASP, 5 runs (97 to 104 atoms): 2,435 to 4,894 s each on 16 vCPUs (AMD EPYC, Intel Xeon).", "HSE06 levels in VASP, 4 runs (97 to 104 atoms): 321 to 539 s each on 16 vCPUs (AMD EPYC).", "r²SCAN optical spectrum in VASP, 4 runs (97 to 104 atoms): 926 to 1,414 s each on 16 vCPUs (AMD EPYC).", "r²SCAN+rVV10 elastic constants in VASP, with no result: 2,115 s on 16 vCPUs (AMD EPYC)."]}